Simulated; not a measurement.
{"formula": "C10H8Cu3I3N2S", "space_group": "P-1", "property": "refractive index and optical absorption", "method": {"name": "r²SCAN+rVV10 by independent particles, moved to HSE06's gap, without excitons, local fields, phonons or spin–orbit coupling", "program": "dft", "known_error": "In our tests on 54 crystals with direct gaps over 1.2 eV, it missed the refractive index measured below the gap by 3% on average, while Abbe numbers were about a quarter too high, and absorption near the edge was often only half the measured."}, "notes": ["Local fields, which are strong in a molecule or a molecular ion, would lower the index most along its bonds, and can halve the birefringence. If p, d or f levels of I form a band edge, spin–orbit coupling mixes them, which can brighten a weak or forbidden transition, though not one that parity forbids, and can shrink the spread between polarisations.", "The onsets share the error of HSE06's gap. In our tests on 80 compounds of Cu or Ag, HSE06 missed the measured gap by 0.35 eV on average, and was usually too narrow.", "The remaining notes are on the crystal's structure and ground state.", "r²SCAN binds monovalent Cu in halides too weakly against divalent Cu and the metal, by 0.3 to 0.5 eV for each Cu atom in our tests against measurement. So it makes the real CuCl, CuBr and CuI unstable, and halides with less Cu too stable.", "r²SCAN+rVV10 puts Cu's and Ag's filled d levels too high, so such a compound's gap is typically 0.6 to 1.1 eV too narrow, and can close."], "caution": "Some of these results are doubtful; see the notes after them.", "structure": {"cell": {"a": 9.6, "b": 9.935, "c": 10.126, "alpha": 61.63, "beta": 62.34, "gamma": 80.67}, "sites": [["N", "2i", 0.0528, 0.3207, 0.361], ["N", "2i", 0.3321, 0.7359, 0.0604], ["H", "2i", 0.0383, 0.3561, 0.1495], ["H", "2i", 0.0844, 0.3059, 0.5559], ["H", "2i", 0.1505, 0.8593, 0.0127], ["H", "2i", 0.2014, 0.6046, 0.9637], ["H", "2i", 0.2487, 0.5505, 0.389], ["H", "2i", 0.2903, 0.1442, 0.1123], ["H", "2i", 0.3218, 0.1006, 0.7988], ["H", "2i", 0.4779, 0.3736, 0.8975], ["Cu", "2i", 0.0841, 0.8786, 0.4903], ["Cu", "2i", 0.3226, 0.9506, 0.5163], ["Cu", "2i", 0.4663, 0.6448, 0.4691], ["C", "2i", 0.0853, 0.4039, 0.1984], ["C", "2i", 0.1109, 0.3755, 0.4249], ["C", "2i", 0.1755, 0.5422, 0.0951], ["C", "2i", 0.2031, 0.5123, 0.3315], ["C", "2i", 0.2347, 0.5957, 0.1646], ["C", "2i", 0.2745, 0.8671, 0.9798], ["C", "2i", 0.3705, 0.9983, 0.8628], ["C", "2i", 0.413, 0.1381, 0.088], ["C", "2i", 0.4671, 0.0028, 0.1809], ["C", "2i", 0.4858, 0.7343, 0.0305], ["S", "2i", 0.3396, 0.8432, 0.3477], ["I", "2i", 0.04, 0.9639, 0.7253], ["I", "2i", 0.2654, 0.416, 0.7247], ["I", "2i", 0.4762, 0.2244, 0.3704]], "relaxed_in": "r²SCAN+rVV10", "starting_structure": "a measured one from the Crystallography Open Database"}, "values": {"refractive_index_at_long_wavelengths": 2.14, "electronic_permittivity": 4.59, "refractive_index_at_589_nm": 2.44, "refractive_index_at_589_nm_by_polarisation": {"at 23° from b": 2.16, "at 18° from a": 2.29, "at 65° from c": 2.83}, "birefringence_at_long_wavelengths": 0.332, "birefringence_at_589_nm": 0.671, "abbe_number": null, "onset_of_direct_absorption_at_1_per_μm_eV": 2.17, "onset_above_band_gap_eV": 0.06, "onset_of_direct_absorption_at_10_per_μm_eV": 2.45, "direct_absorption_at_589_nm_per_μm": 0, "efficiency_of_an_ideal_solar_cell_0.5_μm_thick_by_direct_absorption_percent": 18.2}, "ground_state": {"method": "r²SCAN+rVV10", "program": "dft", "energy_above_hull_meV_per_atom": 230, "magnetic_order": "none"}, "notes_on_the_results": {"notes": ["Every transition is moved up by 0.91 eV, which makes the least direct gap 2.17 eV, as in HSE06. The band gap in HSE06 is 2.11 eV, and without phonons nothing is absorbed between the two.", "The transition across r²SCAN+rVV10's least direct gap, at Γ, is weak: its Kane energy 2|p|²/m is 0.02 eV, as a mean over polarisations. No transition at that point up to 3.0 eV higher has a mean Kane energy of 1 eV.", "Some polarisation reaches 1 per μm at 2.17 eV, and at 2.42 eV all of them do, a spread of 0.25 eV. The first polarisation lies at 51° from a and the last at 28° from b, 52° apart.", "Up to 9 eV, the mean ε₂, smoothed by 0.1 eV, has 5 peaks, of which the lowest in energy and the most prominent are 3.0 at 2.6 eV, 4.4 at 6.0 eV, 4.3 at 7.0 eV and 4.6 at 8.0 eV.", "The mean index rises by 0.1154 from 656 to 486 nm, for an Abbe number of 12.6, which doesn't count, since the crystal absorbs at or near those wavelengths.", "Sunlight (AM1.5G) offers 12.3 mA/cm² above the band gap of 2.11 eV, of which a film 500 nm thick on a mirror, with no reflection at its front, absorbs 10.9 by direct transitions. With only the radiative loss of a perfect absorber with that gap, a film's efficiency would be 18.2%.", "Spin–orbit coupling, which is left out, narrows the least direct gap by 0.08 eV, and may move the onsets by as much. The absorption at 589 nm could then be much stronger."]}, "run_times": {"this_property": ["HSE06 single point with band energies (54 atoms, 12 k-points, bands at 7 k-points): 64 s on 32 vCPUs (AMD EPYC).", "r²SCAN+rVV10 single point with independent-particle optics (54 atoms, 3×3×3 k-mesh, 332 bands, k·p interpolation between the k-points): 76 s on 16 vCPUs (AMD EPYC).", "r²SCAN+rVV10 single point with independent-particle optics (54 atoms, 3×3×3 k-mesh, 1 k-point for the optics, 69 empty bands): 96 s on 16 vCPUs (AMD EPYC).", "Together these used 80 vCPU-minutes."]}}